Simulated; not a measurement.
{"formula": "PtPb", "space_group": "P6_3/mmc", "property": "orbital make-up of the electronic states", "method": {"name": "r²SCAN, with Löwdin's projections of the states", "program": "our DFT code", "known_error": "In our tests on 61 crystals, our DFT code and VASP agreed within 0.05 eV on a centre and 1 point on a share nine times in ten, but another choice of orbitals often changes a share by 10 to 60% of itself, and typically moves a centre by 0.1 eV, or by 0.3 for an early metal's d and 0.7 for a metal's p."}, "notes": ["Our DFT code projects the states on free atoms' orbitals, made orthogonal by Löwdin's method, and our own script averages over energy, so counts and shares are approximate.", "A shell's centre is the mean energy of the middle 80% of its filled states, over all its element's atoms, and its marks are the means around their 10% and 90% points. Its count includes its share of the bonds, so a formally empty shell has one too.", "Energies are from the Fermi level, and states are counted down to −12 eV, or −17 for Pb 6s and Pb 6p. A shell may have gaps between its marks, so its centre is a mean and needn't be a level. Weight in a distant band can pull a mark far out, and the centre too.", "Densities of states are of both spins, and are converged to about 5%, except beside narrow peaks and in dips. Those at the Fermi level are averaged over about 0.1 eV, so beside a steep edge they take in its tail.", "The rest of the states lies in shells that aren't named, such as most elements' outer s, or in no orbital, as between the atoms. Most metals' empty p shells aren't projected on, so their neighbours' counts and shares take in part of that weight.", "These states are calculated without spin–orbit coupling, which would split Pb 6p and Pt 5d."], "caution": "The crystal's structure or ground state is in some doubt; see the notes after the results.", "structure": {"cell": {"a": 4.32, "c": 5.522}, "sites": [["Pt", "2a", 0, 0, 0], ["Pb", "2c", "1/3", "2/3", 0.25]], "relaxed_in": "r²SCAN", "starting_structure": "a calculated one from the Materials Project"}, "values": {"filled_shells": {"Pt 5d": {"electrons_per_atom": 9.0, "centre_eV": -3.26, "lower_mark_eV": -5.0, "upper_mark_eV": -1.7}, "Pb 6s": {"electrons_per_atom": 1.7, "centre_eV": -8.69, "lower_mark_eV": -10.5, "upper_mark_eV": -2.5}, "Pb 6p": {"electrons_per_atom": 2.3, "centre_eV": -3.49, "lower_mark_eV": -6.8, "upper_mark_eV": -0.6}}, "states_at_the_fermi_level_per_eV_per_atom": 0.48, "mean_states_per_eV_per_atom_in_ranges_from_the_fermi_level": {"−1.5 to 0 eV": 0.4, "−0.3 to 0 eV": 0.42, "0 to 0.3 eV": 0.49, "0 to 1.5 eV": 0.41}, "shares_at_the_fermi_level_percent": {"Pb 6p": 45, "Pt 5d": 31, "Pb 6s": 13, "the rest": 11}, "states_at_the_fermi_level_per_eV_per_atom_of_its_element": {"Pt 5d": 0.3, "Pb 6s": 0.12, "Pb 6p": 0.43}}, "ground_state": {"method": "r²SCAN", "program": "our DFT code", "energy_above_hull_meV_per_atom": 0, "magnetic_order": "none"}, "notes_on_the_results": {"notes": ["Within 1.5 eV of the Fermi level the density of states, per eV and atom and averaged over about 0.1 eV, is highest (0.52) at the lower end of that range. Within 1.5 eV of the Fermi level it is lowest (0.36) at −1.35 eV.", "The remaining notes are on the crystal's structure and ground state.", "Learned potentials relaxed some other structures of this formula and put them higher, and DFT didn't calculate them, so one may still be lower."]}, "run_times": {"this_property": ["Our DFT code, r²SCAN single point with density of states (4 atoms, 700 k-points, 3,888-point k-mesh for the density of states): 18 s on 4 vCPUs (AMD EPYC)."]}}